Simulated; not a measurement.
{"material": "amorphous Al₆₇Li₃₃ oxide", "family": "silicate glasses and oxynitrides", "design": {"base": "Al", "second": "Li", "second_percent": 33, "third": null, "third_percent": 0, "fourth": null, "fourth_percent": 0, "nitrogen": 0}, "nominal_atomic_percent": {"Al": 30.88, "Li": 15.21, "O": 53.92}, "method": "The learned potential PET-MAD-S 1.6 cooled 6 melts of about 100 atoms (starting temperature 3300 to 3800 K) at 91 to 100 K/ps, with its pressure corrected to DFT's, to 45% of their starting temperature, and then to 300 K in a few ps. r²SCAN+rVV10 then relaxed each glass's atoms and volume at 0 K. Springs kept the hot anions from pairing. So fast a quench leaves more disorder than a real glass has, and the composition may really crystallise or unmix. VASP then calculated the cells in r²SCAN+rVV10 at one k-point, without spin. A cell counts as relaxed if no force is over 0.15 eV/Å. A learned potential proposes how the ions follow a strain or a field, and directions in which it slides are pinned. That can leave one cell's modulus a fifth too high. The moduli are Voigt's averages, an upper bound. Neighbours are counted within 1.32 times the cation's usual distance to its three nearest anions, and their means are over the cations. The mean bond length averages each kind of bond's median. The formation energy is from the elements' crystals and molecules, whose runs had their own cutoff and k-meshes, with no correction. The electrons' responses are plain r²SCAN's. The spectrum is of independent electrons on a finer mesh, with the empty bands raised by HSE06's shift. Tauc's line is fitted where α is 30,000 to 200,000 per cm, and no gap is given where it ends well below the cells' lowest transitions. The index is at 633 nm, from ε∞ in a finite field, with that spectrum's dispersion.", "check_against_measurements": {"summary": "Against measurements on dense films and bulk glasses of oxides and oxynitrides, this method's mean error, and its root-mean-square error in a change, were: density 1% low and 5% (45 cases); Young's modulus 18% low and 21% (29 cases); index 1% high and 3% (34 cases); dielectric constant κ 3% low and 37% (76 cases); Tauc gap 13% low and 23% (31 cases, and 1 with no value). Over amorphous materials of all sorts, they were 1% high and 2% for 50 bond lengths, and 1% high and 13% for 53 coordination numbers. No formation energy or thermal conductivity was compared.", "properties": {"density": {"bar": "met", "least_change_taken_as_resolved": "12%"}, "Young's modulus": {"bar": "missed, with an error in a change of 21% (23% among films), against a bar of 11% and 64% for predicting no change", "least_change_taken_as_resolved": "26%"}, "refractive index": {"bar": "missed, with an error in a change of 4.1% among films, against a bar of 3.5% and 19% for predicting no change", "least_change_taken_as_resolved": "7%"}, "dielectric constant κ": {"bar": "missed, with an error in a change of 37% (45% among films), against a bar of 15% and 90% for predicting no change", "least_change_taken_as_resolved": "45%"}, "Tauc gap": {"bar": "missed, with an error in a change of 23%, against a bar of 9% and 39% for predicting no change", "least_change_taken_as_resolved": "26%"}, "mean bond length": {"bar": "missed, with an error in a change of 2.7% among films, against a bar of 2% and 22% for predicting no change", "least_change_taken_as_resolved": "4%"}, "mean coordination number": {"bar": "missed, with an error in a change of 13% (15% among films), against a bar of 10% and 69% for predicting no change", "least_change_taken_as_resolved": "17%"}}}, "density_g_per_cm3": {"mean": 2.745, "standard_error": 0.029, "cells": 6}, "youngs_modulus_gpa": {"mean": 117.296, "standard_error": 2.778, "cells": 6}, "refractive_index": {"mean": 1.627, "standard_error": 0.004, "cells": 4}, "static_dielectric_constant": {"mean": 8.25, "standard_error": 0.113, "cells": 4}, "tauc_gap_ev": {"mean": 5.519, "standard_error": 0.094, "cells": 4}, "mean_coordination": {"mean": 4.156, "standard_error": 0.036, "cells": 6}, "mean_bond_length_angstrom": {"mean": 1.847, "standard_error": 0.005, "cells": 6}, "formation_energy_ev_per_atom": {"mean": -3.011, "standard_error": 0.007, "cells": 6}, "reuss_lower_bound_on_youngs_modulus_gpa": 105.923, "neighbours": {"Al": {"O": {"number": 4.265, "median_distance_angstrom": 1.78}}, "Li": {"O": {"number": 3.934, "median_distance_angstrom": 1.995}}, "O": {"Al": {"number": 2.443, "median_distance_angstrom": 1.78}, "Li": {"number": 1.108, "median_distance_angstrom": 1.995}}}, "spectrum": {"note": "Near and below the gap it includes the defect states that so fast a quench leaves.", "photon_energy_ev": [4.5, 5.0, 5.5, 6.0, 6.5, 7.0, 7.5, 8.0, 8.5], "epsilon_2": [0.0, 0.0, 0.013, 0.05, 0.204, 0.388, 0.598, 0.836, 1.078]}, "notes_on_the_results": {"remarks": ["HSE06's highest filled and lowest empty levels at Γ, which may be a defect's, lie 5.46, 5.58, 5.60, 5.54 eV apart in the cells. It puts the six levels on each side of the gap 1.13 eV further apart, on average, than r²SCAN does.", "Tauc's line is fitted to the cells' mean r²SCAN spectrum of independent electrons, raised by that much, where α is 30,000 to 200,000 cm⁻¹. α first reaches 10,000 cm⁻¹ at 6.15 eV and 100,000 cm⁻¹ at 7.35 eV.", "The cells' own indices are 1.613, 1.632, 1.630, 1.631, and those cells' mean density is 2.716 g/cm³."]}, "run_times": ["melt and quench on the learned potential PET-MAD-S 1.6 (with VASP's single points, to correct its pressure), 6 runs (99 to 100 atoms): 6,442 to 6,664 s each on 4 vCPUs (AMD EPYC).", "r²SCAN+rVV10 relaxation in VASP, 6 runs (99 to 100 atoms): 223 to 460 s each on 16 vCPUs (AMD EPYC).", "r²SCAN response to a field in VASP, 4 runs (99 to 100 atoms): 722 to 886 s each on 16 vCPUs (AMD EPYC, Intel Xeon).", "r²SCAN+rVV10 force constants in VASP, 4 runs (99 to 100 atoms): 583 to 785 s each on 16 vCPUs (AMD EPYC).", "r²SCAN+rVV10 elastic constants in VASP, 6 runs (99 to 100 atoms): 568 to 972 s each on 16 vCPUs (AMD EPYC).", "HSE06 levels in VASP, 4 runs (99 to 100 atoms): 69 to 130 s each on 16 vCPUs (AMD EPYC, Intel Xeon).", "r²SCAN optical spectrum in VASP, 4 runs (99 to 100 atoms): 331 to 570 s each on 16 vCPUs (AMD EPYC, Intel Xeon)."]}